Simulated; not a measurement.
{"property": "migration barrier, by several methods", "host": "ZnSe", "host_structure": "zinc-blende", "defect": "interstitial La", "charge": 3, "unpaired_electrons": 0, "definition": "The highest point of the lowest path that was found on which the guest can travel without end in at least one direction, counted from the defect's lowest form (a form is a relaxed local minimum), at a fixed charge and spin. As for diffusion in equilibrium, the path needn't pass through that form, though a guest that starts there has to get out of it first. The guest may take a host atom's site while that atom stays beside it (within 3.3 Å for the lowest form, unless the path has a lower one, and about 4.7 Å on the way, or 0.3 Å more in the larger cell). It leaves out the energy to form the defect, and any trapping at others. That path is r²SCAN's, for travel in all three dimensions. Only this charge was tried. It needn't be the stable one at a given Fermi level.", "in_every_method": "The structures are r²SCAN's, in fixed supercells on the host's r²SCAN lattice, and the other methods' values are at those. A method shares the doubts of those that it builds on. There is no zero-point, thermal or spin–orbit term, and the two functionals have no added dispersion term. The values are for supercells with no spin polarisation, and a state with opposite moments on two parts of the defect can be lower. A charged cell has a uniform background, and no correction, which would nearly cancel in a barrier.", "check_against_measurements": "Only the two functionals were set against measurements of anything like this defect. The search can miss a lower form or path, which no later method would mend, and a measured barrier can include trapping or be along a harder direction.", "methods": [{"method": "r²SCAN", "program": "dft", "how": "Plane-wave PAW DFT, on the host's r²SCAN lattice, with the supercell fixed and all atoms free. Forms were relaxed from many starts and joined by climbing-image elastic bands, in r²SCAN at 420 eV, in 64 sites with 2×2×2 k-points. The search then went on from its low forms and hops in 128 sites with one mean-value k-point. In all it took 61 relaxations and 50 bands in r²SCAN. r²SCAN's barrier is from single points on the deciding structures, at 520 eV with 2×2×2 k-points. Those runs were made earlier, and aren't among the times below.", "known_error": "It missed 10 loosely measured barriers of interstitials, most in nitrides, by 0.43 eV on average (at worst 1.15 too low).", "barrier_eV": 0.56}, {"method": "HSE06", "program": "dft", "how": "r²SCAN's value, plus the change from r²SCAN to HSE06 in self-consistent single points, in 64 sites at 520 eV with 2×2×2 k-points.", "known_error": "With its own structures it did about as well as r²SCAN on those.", "barrier_eV": 0.55}, {"method": "RPA+ on r²SCAN's orbitals", "program": "dft", "how": "r²SCAN's value, plus the change from r²SCAN to exact exchange with random-phase correlation and a local short-range correction, evaluated once on r²SCAN's orbitals. That is for the whole cell of 64 sites at 500 eV, without the cores' correlation, at the one k-point (½, ½, 0).", "known_error": "It wasn't checked on this sort of defect, and was no nearer than r²SCAN to other guests' measured barriers. Another k-point moved its change by up to 0.24 eV in a test with a small gap, and by 0.03 or less in four others.", "barrier_eV": 0.59, "each_run_with_its_scf": ["30.8 minutes on 32 vCPUs, with 26 GiB", "39.4 minutes on 32 vCPUs, with 26 GiB"]}, {"method": "RPA+ on HSE06's orbitals", "program": "dft", "how": "HSE06's value, plus the change from HSE06 to exact exchange with random-phase correlation and a local short-range correction, evaluated once on HSE06's orbitals. That is for the whole cell of 64 sites at 500 eV, without the cores' correlation, at the one k-point (½, ½, 0).", "known_error": "It wasn't checked on this sort of defect, and was no nearer than r²SCAN to other guests' measured barriers. Other k-points moved its change by up to 0.05 eV in five hops in Si and Ge.", "barrier_eV": 0.6, "each_run_with_its_scf": ["58.0 minutes on 32 vCPUs, with 33 GiB", "42.4 minutes on 32 vCPUs, with 33 GiB"]}, {"method": "CCSD(T) embedded in RPA+", "program": "dft", "how": "The value in RPA+ on HSE06's orbitals, plus the change when coupled cluster with singles, doubles and perturbative triples replaces it for a region around the defect, in the same cell and at the same k-point. It keeps about 8 to 11 virtual natural orbitals for each occupied one, with an MP2 correction for more. The rest of the crystal stays in RPA+.", "known_error": "It wasn't checked on this sort of defect, and was no nearer than r²SCAN to other guests' measured barriers. A larger region or more virtual orbitals moved it by up to 0.03 eV in five simple closed-shell hops.", "why_null": "It wasn't run, since a region of whole shells, with all the nearest neighbours of the atoms that change, would have over about 48 occupied orbitals, the limit that was set for these machines' memory.", "barrier_eV": null}], "structures": {"about": "r²SCAN's places in the smaller cell, in Å, of the atoms near the change, at the minimum and then at the saddle, where like atoms are paired by nearness. The saddle needn't lie beside the minimum, so the arrows needn't show a single hop, and an atom's periodic image may be nearer to the guest than the place that is shown.", "unit_cell_ang": [[5.666, 0.0, 0.0], [0.0, 5.666, 0.0], [0.0, 0.0, 5.666]], "supercell_ang": [[0.0, -11.332, 0.0], [-11.332, 0.0, 0.0], [0.0, 0.0, -11.332]], "atoms": ["La 0.00 0.00 0.00 → -0.12 0.39 0.42", "Zn 0.64 -3.47 -0.65 → -0.17 -2.09 -1.58", "Se 1.96 -1.91 -1.96 → 2.15 -2.06 -2.11", "Se -0.96 -2.53 0.95 → -0.90 -2.38 0.76", "Se -0.66 -4.98 -2.17 → -0.64 -4.89 -2.17", "Se 2.17 -4.98 0.66 → 2.17 -5.00 0.67", "Se 2.48 0.92 0.90 → 2.52 0.98 0.95", "Zn 0.77 -3.42 -3.61 → 0.89 -3.53 -3.68", "Se -0.90 0.92 -2.48 → -0.80 0.63 -2.34", "Zn -2.34 -3.72 -0.82 → -2.35 -3.75 -0.81", "Zn 3.61 -3.42 -0.77 → 3.56 -3.56 -0.72", "Zn 0.82 -3.72 2.34 → 0.81 -3.66 2.14", "Zn 0.91 2.28 2.23 → 1.02 2.43 2.33", "Zn 0.76 -6.52 -0.76 → 0.78 -6.37 -0.77", "Se -0.61 0.69 3.42 → -0.64 0.73 3.45", "Se -0.65 3.42 0.65 → -0.63 3.47 0.64", "Zn -2.23 2.28 -0.91 → -2.26 2.23 -0.93", "Zn -2.35 -0.66 2.35 → -2.38 -0.71 2.33", "Zn -2.19 -0.75 -3.71 → -2.23 -0.81 -3.76"]}, "run_times": ["r²SCAN single point, in the DFT code, 2 runs (65 atoms): 27 to 33 s each on 16 vCPUs (AMD EPYC).", "HSE06 single point, in the DFT code, 2 runs (65 atoms): 162 to 213 s each on 16 vCPUs (AMD EPYC).", "RPA+ single point on r²SCAN's orbitals, in the DFT code, 2 runs (65 atoms): 1,852 to 2,368 s each on 32 vCPUs (AMD EPYC).", "RPA+ single point on HSE06's orbitals, in the DFT code, 2 runs (65 atoms): 2,547 to 3,484 s each on 32 vCPUs (AMD EPYC, Intel Xeon)."]}